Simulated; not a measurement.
{"reaction": "[WOCl(OH)₂(H₂O)₂] + e⁻ ⇌ [WCl(OH)₄(H₂O)]⁻", "what": "Reduction of W(V) with 1 × chloride, at a net charge of 0, to W(IV), with no proton", "ligand": {"name": "chloride", "as_a_neutral_molecule": "HCl", "SMILES_without_its_movable_protons,_and_with_its_donors_numbered": "[Cl-:1]"}, "about": "An equilibrium in water at 25 °C and infinite dilution, of the sort that decides what wet etches, cleans and polishes dissolve and keep in solution. A complex here has one central atom, and is given in its lowest form found, with whatever number of bound waters that has. Ions and ligands are crossed to fill series, so many of these species would really precipitate, polymerise or react further, or form too slowly to be seen, and none of that is considered.", "series": ["Reduction of M(V) with 1 × chloride, at a net charge of 0, to M(IV), with no proton", "Reduction of W(V) with 1 × L, at a net charge of 0, to W(IV), with no proton", "Reduction of W(V) with n × chloride, at a net charge of 0, to W(IV), with no proton", "Reduction of W(V) with 1 × chloride, at a net charge of q, to W(IV), with no proton"], "method": {"solvent": "There are two models of the water, both inside a continuum. The fuller one gives each solute 12 explicit outer waters, beyond any that are bound to its centre. The other has no outer waters. The continuum has no hydrogen bonds, and hydrates small or highly charged ions too weakly, so without outer waters a reaction that neutralises charge is often too favourable by many powers of ten.", "structures": "The learned potential OrbMol-v2, with a cheap continuum and corrections from DFT, searched the number of bound waters, the donors, the protons' places, the shape and the conformation. The lowest forms were then relaxed in B3LYP-D4 by PySCF, in C-PCM water with SMD's radii, with def2-SVP on H to F, def2-TZVP on heavier atoms (less the main groups' f functions), and diffuse functions on N, chalcogens and halogens. They were ranked by their free energy in ωB97M-V, the main method, less 8 kJ/mol for each bound water, which is our estimate of its gain from outer waters. The lowest was given outer waters, as were any close second and any likely form with one or two more bound waters, which may last only among outer ones. The lowest of those was then taken, by that method and the potential's vibrations, or by DFT's own where those were in doubt. It's used in every method. The model with no outer waters uses the form from which that cluster was begun, which needn't be its own lowest. Except under its clusters, a species is described below as it is with no outer waters.", "outer_waters": "The learned potential searched about 250 arrangements of the outer waters on that form, and B3LYP-D4 relaxed the whole of the likeliest cluster in which the solute keeps its protons and ligands. Its vibrations are from one-sided differences of DFT's forces, less the potential's estimate of their anharmonic error. A solute X has the chemical potential of X(H₂O)₁₂, less that of (H₂O)₁₂ at a twelfth of the liquid's concentration. One minimum so stands for the liquid's many arrangements. Bound waters may come off as it relaxes, which leaves more than 12 outer ones, and those further ones are subtracted at water's own chemical potential. The solute's conformation isn't searched again among the waters, so it may keep an inner hydrogen bond that they would really open. A free ligand, or an ion with only water's ligands, usually has the mean of two or three independent searches. Any CCSD(T) value with outer waters is ωB97M-V's, plus what CCSD(T) changes in the reaction without them, in which each proton is for this counted as H₃O⁺ less H₂O. There is none if a species has another form among the waters.", "free_energies": "All methods share the terms for nuclear motion: a rigid rotor with B3LYP-D4's unscaled harmonic vibrations, from differences of its forces, with Grimme's free-rotor entropy for modes under about 100 cm⁻¹. Small imaginary wavenumbers, which waters' nearly free turns often give, count as real. The terms include the spin's multiplicity and the symmetry number, which for a complex and its clusters is that of its donors on the nearest ideal polyhedron, halved if it's chiral and its ligand isn't. A linear complex has the whole molecule's, if that is larger. Other forms, conformers and orbital degeneracy aren't counted. Solutes are at 1 mol/L, and water is the pure liquid.", "stand_ins": "So it searched again, with a closed-shell element standing in for the centre, for the outer waters of [WOCl(OH)₂(H₂O)₂], and for the forms and outer waters of [WCl(OH)₄(H₂O)]⁻. DFT relaxed both results with the real element, and the second was taken if it was clearly lower or a new form.", "energies": "Final energies are single points by PySCF, in the def2-TZVPD basis with density fitting, in SMD's continuum of water at 25 °C, with SMD18's radii for Br and I and at least 2 Å for each metal. Elements past Kr have def2's scalar-relativistic core potentials, and there is no other relativity, no spin–orbit coupling and no counterpoise correction. The second continuum is C-PCM, with 1.2 times the van der Waals radii (1.32 Å for H, and at least 2.4 Å for metals) and no surface tensions. The values in a vacuum are on the same structures. There most ions with two or more negative charges don't bind their last electrons, which only the basis holds in. Open shells are unrestricted. Several fillings of the centre's open shell were tried where its levels lie close.", "water": "With outer waters, a water molecule's chemical potential is the step from (H₂O)₁₂ to (H₂O)₁₃, by the means of about 16 searches of each. Without them, it's that of one molecule in the continuum, at 55.34 mol/L.", "protons": "With outer waters, the proton's chemical potential is calculated, as the step from (H₂O)₁₂ to H⁺(H₂O)₁₂. Without them it isn't calculated: its hydration free energy is −1112.5 kJ/mol, which Tissandier and colleagues derived from measurements (as given by Kelly, Cramer and Truhlar, J. Phys. Chem. B 111, 408).", "electrons": "The electron is at the standard hydrogen electrode, with H₂ gas at 1 bar calculated in the same method.", "properties": "Charges, spins and Wiberg's bond orders are of ωB97M-V's orbitals in SMD, in intrinsic atomic orbitals that are built on the free atoms' Hartree–Fock orbitals. The frontier levels are that calculation's too, where the lowest empty one is often a diffuse state, and the dipole is about the centre of mass.", "tests": "Of 464 species that were searched again with twice the starts, 13 came out over 14 kJ/mol lower with outer waters, which is 2.5 powers of ten in a constant, and 13 as much higher. The largest fall was 25 kJ/mol. Of 925 searches of outer waters on ions that had several, 1 ended over 25 kJ/mol above their middle one, or the lower of two. Such a stray is left out, but wouldn't be noticed in a complex with a ligand, which nearly always has only one. In 189 reactions with no outer waters, ωB97M-V/def2-QZVPPD was 2.9 kJ/mol from the main method on average (4.2% of their free energies' mean size). In 189 reactions with no outer waters, ωB97M-V by Psi4 was 0.9 kJ/mol from the main method on average (1.3% of their free energies' mean size).", "runs": "The runs below include those on rival forms, whose warnings needn't apply to the forms that are used."}, "results": [{"model": "with 12 outer waters", "equation": "[WOCl(OH)₂(H₂O)₂] + e⁻ ⇌ [WCl(OH)₄(H₂O)]⁻", "known_error": "Against 76 potentials that were measured, or follow from measured constants, ωB97M-V's values with 12 outer waters were 0.20 V off on average (34% of their mean size), with a mean error of +0.12. The other methods' average misses were: PBE0-D3(BJ) 0.19, r²SCAN-D4 0.31, CCSD(T) 0.08 (on 12). Between like-charged cases that differ only in the ion or the ligand, the 104 changes were off by 35% of their measured mean size, and 96% of the 83 of 0.2 V or more had the right sign. Within one oxidation state, the 46 changes were off by 14% of their measured mean size, and 100% of the 35 of 0.2 V or more had the right sign. The check of ωB97M-V, whose marks were 0.3 V, 50% and 85%, was passed. For the 5 with this case's charges, the mean error was +0.05, with a standard deviation of 0.33. For the 6 with this ligand, the mean error was +0.02, with a standard deviation of 0.19. Too few have this ion to give an error for those.", "scatter": "Independent searches of one solute's outer waters scatter by about 6 kJ/mol, which here is a standard deviation of about 0.08 in the value.", "standard potential against the hydrogen electrode, in V": {"ωB97M-V": -0.91, "PBE0-D3(BJ)": -0.91, "r²SCAN-D4": -1.1}, "agreement": "The 3 methods agree in sign, and span 0.19, or 21% of ωB97M-V's value. They share the structures and the model of the water, whose errors aren't in that spread."}, {"model": "with no outer waters", "equation": "[WOCl(OH)₂(H₂O)₂] + e⁻ ⇌ [WCl(OH)₄(H₂O)]⁻", "known_error": "Against 76 potentials that were measured, or follow from measured constants, ωB97M-V's values with no outer waters were 0.47 V off on average (83% of their mean size), with a mean error of +0.43. The other methods' average misses were: PBE0-D3(BJ) 0.36, r²SCAN-D4 0.27, LC-ωPBE-D3(BJ) 0.44, CCSD(T) 0.29 (on 12). Between like-charged cases that differ only in the ion or the ligand, the 104 changes were off by 29% of their measured mean size, and 99% of the 83 of 0.2 V or more had the right sign. Within one oxidation state, the 46 changes were off by 18% of their measured mean size, and 100% of the 35 of 0.2 V or more had the right sign. The check of ωB97M-V, whose marks were 0.3 V, 50% and 85%, was missed. For the 5 with this case's charges, the mean error was +0.32, with a standard deviation of 0.23. For the 6 with this ligand, the mean error was +0.51, with a standard deviation of 0.38. Too few have this ion to give an error for those.", "standard potential against the hydrogen electrode, in V": {"ωB97M-V": -0.89, "PBE0-D3(BJ)": -1.12, "r²SCAN-D4": -1.27, "LC-ωPBE-D3(BJ)": -1.0}, "agreement": "The 4 methods agree in sign, and span 0.38, or 43% of ωB97M-V's value. They share the structures and the model of the water, whose errors aren't in that spread.", "in_another_continuum": {"ωB97M-V in C-PCM": -0.86}}], "free_energy's_parts_kJ_per_mol, with H₂ as the reductant": {"ωB97M-V energy in a vacuum": 1387.1, "ωB97M-V SMD solvation": -165.3, "the protons' cited hydration": -1112.5, "B3LYP-D4 nuclear motion, with spin and symmetry": -23.4, "total with no outer waters": 85.8, "ωB97M-V change to the model with outer waters": 1.6, "total with 12 outer waters": 87.5}, "species": [{"species": "[WOCl(OH)₂(H₂O)₂]", "spin": "doublet", "spins_tried": ["doublet"], "ωB97M-V_⟨S²⟩": 0.755, "coordination_number": 6, "shape": "distorted octahedral", "opposite_each_other": ["Cl and OH", "H₂O and O", "H₂O and OH"], "bonds_to_the_centre": [{"donor": "Cl", "B3LYP-D4_lengths_Å": [2.437], "ωB97M-V_bond_orders": [0.58]}, {"donor": "O", "B3LYP-D4_lengths_Å": [1.719], "ωB97M-V_bond_orders": [1.8]}, {"donor": "OH", "B3LYP-D4_lengths_Å": [1.945, 1.954], "ωB97M-V_bond_orders": [0.79, 0.74]}, {"donor": "H₂O", "B3LYP-D4_lengths_Å": [2.19, 2.371], "ωB97M-V_bond_orders": [0.32, 0.2]}], "ωB97M-V_charges_e": {"W": 1.8, "Cl": -0.56, "H₂O, on average": 0.17, "OH, on average": -0.45, "O": -0.67}, "ωB97M-V_spin_on_the_centre": 0.96, "most_positive_proton": {"on": "O", "ωB97M-V_charge_e": 0.448, "B3LYP-D4_bond_length_Å": 0.974}, "ωB97M-V_levels_eV": {"highest filled": -8.158, "lowest empty": 0.315}, "ωB97M-V_dipole_D": 11.79, "ωB97M-V_SMD_solvation_energy_kJ_per_mol": -150.1, "B3LYP-D4_zero_point_energy_kJ_per_mol": 209.3, "symmetry_number": 0.5, "searched": {"relaxations by the learned potential": 132, "constitutions ranked by DFT": 8, "forms that DFT began to relax": 7}, "other_forms": [{"form": "[WOCl(OH)₂(H₂O)]", "spin": "doublet", "shape": "square pyramidal", "donors": {"Cl": 1, "OH": 2, "O": 1, "H₂O": 1}, "free_energy_above_it_with_no_outer_waters_kJ_per_mol": {"ωB97M-V": 8.3, "PBE0-D3(BJ)": 2.3, "r²SCAN-D4": 7.4, "LC-ωPBE-D3(BJ)": 5.9}}], "B3LYP-D4_harmonic_wavenumbers_cm⁻¹": "97 123 133 147 156 173 179 188 213 249 256 271 293 303 343 361 386 430 571 575 614 687 764 793 955 1564 1590 3718 3742 3753 3759 3789 3821", "B3LYP-D4_atoms_Å": "W 0.000 0.000 0.000; Cl -2.197 -1.037 -0.189; O -0.263 -0.215 -2.346; O 0.942 -1.940 -0.384; O -0.777 1.770 -0.221; O 0.196 -0.139 1.702; O 1.697 0.722 -0.646; H 0.577 -0.244 -2.835; H -0.808 -0.935 -2.704; H 1.793 -1.932 -0.858; H 0.430 -2.688 -0.738; H -1.745 1.827 -0.174; H 1.727 1.682 -0.790", "its_clusters_with_outer_waters": [{"hydrogen_bonds_given_to_the_outer_waters": 5, "hydrogen_bonds_taken_from_them": 3, "ωB97M-V_charge_on_them_e": 0.19, "B3LYP-D4_bonds_to_the_centre_Å": {"Cl": [2.468], "O": [1.72], "OH": [1.956, 1.957], "H₂O": [2.12, 2.401]}, "ωB97M-V_chemical_potential_less_that_with_no_outer_waters_kJ_per_mol": -9.2}], "the_first_cluster's_B3LYP-D4_atoms_Å": "W 0.000 0.000 0.000; Cl -2.098 -1.296 -0.100; O -0.529 0.001 -2.342; O 1.066 -1.696 -0.695; O -0.995 1.684 -0.032; O 0.315 -0.254 1.672; O 1.564 0.987 -0.637; H 0.255 0.222 -2.890; H -0.866 -0.842 -2.687; H 2.020 -1.611 -1.018; H 0.599 -2.414 -1.211; H -1.981 1.643 0.043; H 1.635 1.959 -0.473; O 2.041 0.865 -3.219; H 2.558 0.094 -3.493; H 1.980 0.829 -2.220; O -0.376 -3.541 -1.939; H -1.261 -3.263 -1.645; H -0.399 -3.461 -2.906; O 0.437 2.834 -4.310; H -0.125 2.455 -5.002; H 1.027 2.099 -4.032; O 3.898 2.818 -2.445; H 4.417 3.321 -3.091; H 3.287 2.250 -2.964; O -3.741 3.125 -2.380; H -2.760 3.274 -2.371; H -3.911 2.600 -3.176; O 2.276 3.605 -0.326; H 2.883 3.515 -1.092; H 1.644 4.332 -0.545; O -1.048 3.476 -2.083; H -0.919 2.783 -1.386; H -0.521 3.190 -2.869; O 0.364 5.482 -0.917; H 0.625 6.133 -1.585; H -0.204 4.827 -1.399; O 4.889 0.742 -0.869; H 5.849 0.657 -0.964; H 4.640 1.508 -1.436; O 2.881 2.662 2.199; H 3.507 3.273 2.613; H 2.701 3.052 1.313; O -3.758 1.665 -0.045; H -3.848 2.134 -0.911; H -3.906 0.728 -0.247; O 3.567 -1.577 -1.460; H 3.672 -1.736 -2.410; H 4.038 -0.721 -1.282"}, {"species": "[WCl(OH)₄(H₂O)]⁻", "spin": "triplet", "spins_tried": ["triplet", "singlet"], "ωB97M-V_⟨S²⟩": 2.007, "coordination_number": 6, "shape": "octahedral", "opposite_each_other": ["Cl and OH", "H₂O and OH", "OH and OH"], "bonds_to_the_centre": [{"donor": "Cl", "B3LYP-D4_lengths_Å": [2.502], "ωB97M-V_bond_orders": [0.47]}, {"donor": "OH", "B3LYP-D4_lengths_Å": [1.951, 1.991, 1.991, 2.055], "ωB97M-V_bond_orders": [0.82, 0.71, 0.71, 0.59]}, {"donor": "H₂O", "B3LYP-D4_lengths_Å": [2.321], "ωB97M-V_bond_orders": [0.24]}], "ωB97M-V_charges_e": {"W": 1.63, "Cl": -0.66, "OH, on average": -0.53, "H₂O": 0.14}, "ωB97M-V_spin_on_the_centre": 1.85, "most_positive_proton": {"on": "O", "ωB97M-V_charge_e": 0.431, "B3LYP-D4_bond_length_Å": 0.972}, "ωB97M-V_levels_eV": {"highest filled": -6.899, "lowest empty": 0.693}, "ωB97M-V_dipole_D": 7.64, "ωB97M-V_SMD_solvation_energy_kJ_per_mol": -315.4, "B3LYP-D4_zero_point_energy_kJ_per_mol": 202.8, "symmetry_number": 1, "searched": {"relaxations by the learned potential": 523, "constitutions ranked by DFT": 26, "forms that DFT began to relax": 25}, "other_forms": [{"form": "[WCl(OH)₄]⁻", "spin": "triplet", "shape": "trigonal bipyramidal", "donors": {"Cl": 1, "OH": 4}, "free_energy_above_it_with_no_outer_waters_kJ_per_mol": {"ωB97M-V": 0.7, "PBE0-D3(BJ)": -6.6, "r²SCAN-D4": -1.9, "LC-ωPBE-D3(BJ)": -1.2}}, {"form": "[WOCl(OH)₂(H₂O)]⁻", "spin": "singlet", "shape": "trigonal bipyramidal", "donors": {"Cl": 1, "OH": 2, "O": 1, "H₂O": 1}, "free_energy_above_it_with_no_outer_waters_kJ_per_mol": {"ωB97M-V": 37.9, "PBE0-D3(BJ)": 44.9, "r²SCAN-D4": 59.2, "LC-ωPBE-D3(BJ)": 57.0}}], "B3LYP-D4_harmonic_wavenumbers_cm⁻¹": "97 102 116 123 133 160 166 179 185 207 235 248 280 360 406 444 456 493 514 559 619 620 735 746 751 800 1562 3735 3743 3757 3760 3786 3821", "B3LYP-D4_atoms_Å": "W 0.000 0.000 0.000; Cl 1.033 0.226 2.267; O 1.290 -1.388 -0.465; O -1.501 -1.063 0.762; O 0.931 1.642 -0.632; O -1.563 1.649 0.474; O -0.898 -0.199 -1.838; H 1.928 -1.588 0.240; H -1.453 -1.209 1.720; H 1.501 2.072 0.025; H -2.166 1.417 1.199; H -1.175 2.506 0.715; H -0.469 0.333 -2.524", "its_clusters_with_outer_waters": [{"hydrogen_bonds_given_to_the_outer_waters": 6, "hydrogen_bonds_taken_from_them": 8, "ωB97M-V_charge_on_them_e": -0.22, "B3LYP-D4_bonds_to_the_centre_Å": {"Cl": [2.545], "OH": [1.947, 1.988, 2.023, 2.051], "H₂O": [2.234]}, "ωB97M-V_chemical_potential_less_that_with_no_outer_waters_kJ_per_mol": -14.6}], "the_first_cluster's_B3LYP-D4_atoms_Å": "W 0.000 0.000 0.000; Cl 1.548 0.603 1.928; O 0.803 -1.764 -0.192; O -1.488 -0.424 1.248; O 1.178 0.987 -1.316; O -0.898 2.041 0.131; O -1.296 -0.427 -1.531; H 1.644 -1.943 0.290; H -1.373 -0.159 2.181; H 1.853 1.578 -0.924; H -1.511 2.287 0.868; H -0.394 2.850 -0.130; H -0.867 -0.733 -2.353; O 4.436 -1.593 -1.494; H 3.752 -1.200 -2.091; H 5.178 -0.971 -1.521; O -2.717 2.539 2.077; H -3.356 1.913 1.641; H -3.160 3.398 2.132; O 2.463 -0.498 -3.092; H 1.999 0.092 -2.428; H 2.870 0.106 -3.732; O 0.126 2.715 -3.092; H 0.499 1.994 -2.515; H 0.758 2.812 -3.819; O 0.018 -1.471 -3.898; H 0.932 -1.125 -3.752; H -0.216 -1.234 -4.807; O 0.462 4.191 -0.834; H 0.067 5.075 -0.793; H 0.342 3.868 -1.763; O -3.978 0.551 0.750; H -3.908 0.804 -0.200; H -3.119 0.081 0.915; O 3.326 -2.000 0.987; H 3.188 -1.133 1.408; H 3.779 -1.803 0.130; O 2.799 2.952 0.051; H 2.515 2.460 0.844; H 2.038 3.532 -0.168; O -3.403 1.092 -1.933; H -2.569 0.536 -1.825; H -3.084 2.003 -2.015; O -1.124 1.017 3.800; H -1.675 1.658 3.300; H -0.229 1.119 3.430; O 0.155 -3.642 -2.076; H 0.386 -3.007 -1.355; H 0.030 -3.052 -2.846"}], "run_times": ["a search by a learned potential (OrbMol-v2, with a cheap continuum), with single points and forces by B3LYP-D4 in C-PCM water in PySCF, 3 runs (13 atoms): 171 to 205 s each on 8 vCPUs (AMD EPYC).", "relaxation of the likeliest forms by B3LYP-D4 in C-PCM water, in PySCF, 5 runs (13 atoms): 245 to 502 s each on 8 vCPUs (AMD EPYC).", "a search by a learned potential (OrbMol-v2, with a cheap continuum), with single points by B3LYP-D4 in C-PCM water in PySCF (3 atoms): 18 s on 8 vCPUs (AMD EPYC).", "relaxation of the likeliest forms by B3LYP-D4 in C-PCM water, in PySCF (3 atoms): 17 s on 4 vCPUs (AMD EPYC).", "vibrations by B3LYP-D4 in C-PCM water, in PySCF, 3 runs (2 to 10 atoms): 5 to 277 s each on 4 vCPUs (AMD EPYC).", "def2-TZVPD single points in PySCF, in four functionals in SMD water, and in ωB97M-V also in C-PCM and a vacuum, 18 runs (2 to 13 atoms): 5 to 456 s each on 4 vCPUs (AMD EPYC, Intel Xeon).", "vibrations by B3LYP-D4 in C-PCM water, in PySCF, 4 runs (10 to 13 atoms): 108 to 219 s each on 16 vCPUs (AMD EPYC, Intel Xeon).", "a search of outer waters by a learned potential (OrbMol-v2, with a cheap continuum), 2 runs (49 atoms): 529 to 552 s each on 32 vCPUs (Intel Xeon).", "relaxation with outer waters by B3LYP-D4 in C-PCM water, in PySCF, 4 runs (49 atoms): 703 to 1,279 s each on 16 vCPUs (AMD EPYC, Intel Xeon).", "a search of outer waters by a learned potential (OrbMol-v2, with a cheap continuum), with a closed-shell stand-in for the centre, 2 runs (49 atoms): 742 to 1,448 s each on 32 vCPUs (AMD EPYC, Intel Xeon).", "vibrations with outer waters by B3LYP-D4 in C-PCM water, in PySCF, 6 runs (49 atoms): 1,184 to 1,988 s each on 32 vCPUs (AMD EPYC, Intel Xeon).", "def2-TZVPD single points in PySCF, in three functionals in SMD water, 2 runs (49 atoms): 1,445 to 1,780 s each on 16 vCPUs (AMD EPYC, Intel Xeon).", "a search by a learned potential (OrbMol-v2, with a cheap continuum and a closed-shell stand-in for the centre), with single points and forces by B3LYP-D4 in C-PCM water in PySCF, 2 runs (13 atoms): 210 to 227 s each on 8 vCPUs (AMD EPYC, Intel Xeon).", "relaxation by B3LYP-D4 in C-PCM water, in PySCF (2 atoms): 17 s on 4 vCPUs (AMD EPYC)."]}